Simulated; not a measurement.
{"formula": "LaYPt2Ga2", "space_group": "P-3m1", "property": "surface energy and work function", "of": {"face": "(0 0 0 1)", "termination": "half a plane of La, with PtGa at 2.06 Å beneath it as cut"}, "method": {"name": "r²SCAN on a slab", "program": "dft", "known_error": "In our r²SCAN tests, work functions were 0.2 eV too low on average and up to 0.7 (37 faces of 16 crystals), and five elements' mean surface energies within 21% of measurement; compounds' are untested."}, "notes": ["The surface stress is rough: in our test on one face of a metal, it went from 0.8 to 1.9 N/m with the mesh and the thickness.", "The cut leaves half of one plane on each side, and a face that ends in a whole plane can have very different values.", "The cut breaks 17.4 La–Ga (3.30 Å), 17.4 La–Pt (3.30 Å) and 5.8 La–Y (3.71 Å) bonds per nm², for the two new faces together.", "The slab is bare and stoichiometric. A learned potential (PET-OMat) chose its cut and starting positions, from which r²SCAN relaxed it, with its middle held. A reconstruction may have been missed, and no other thickness was tried.", "The values leave out spin–orbit coupling."], "values": {"surface_energy_J_per_m2": 1.19, "work_function_eV": 2.04, "tensile_surface_stress_averaged_over_directions_N_per_m": 0.5, "outer_atoms_move_out_from_slab_middle_A": {"La": -0.4}}, "structure": {"cell": {"a": 4.456, "c": 7.411}, "sites": [["La", "1a", 0, 0, 0], ["Y", "1b", 0, 0, 0.5], ["Pt", "2d", "1/3", "2/3", 0.2783], ["Ga", "2d", "1/3", "2/3", 0.7213]], "relaxed_in": "r²SCAN", "starting_structure": "a calculated one from the Alexandria database", "slab": {"atoms": 24, "thickness_A": 14.8, "surface_cell": {"a": 4.46, "b": 7.72, "gamma": 90.0}}}, "ground_state": {"method": "r²SCAN", "program": "dft", "energy_above_hull_meV_per_atom": 25, "magnetic_order": "none"}, "notes_on_the_results": {"notes": ["Another cut of this face gives 1.16 J/m², as the mean of its two sides."]}, "run_times": {"this_property": ["The learned potential PET-OMat, first guess at the structure, which DFT may not use (6 atoms): 11 s on 4 vCPUs (AMD EPYC).", "The learned potential PET-OMat, screening and relaxations of candidate slabs, 3 runs (at most 112 atoms): from 34 s (1 face) to 4.9 min (12 faces) on 16 vCPUs, summing to 6.2 min.", "r²SCAN relaxation in a fixed cell, 5 runs (cell with vacuum): from 18 s (12 atoms, 81 k-points, 6 steps) to 2.4 min (48 atoms, 25 k-points, 7 steps) on 16 vCPUs (Intel Xeon), summing to 7.3 min.", "r²SCAN single point, 6 runs: from 33 s (12 atoms, 819 k-points) to 2.8 min (48 atoms, 56 k-points, cell with vacuum) on 16 vCPUs (Intel Xeon), summing to 7.6 min.", "r²SCAN single point, 4 runs: from 28 s (6 atoms, 1,521 k-points) to 2.3 min (6 atoms, 1,950 k-points) on 4 vCPUs (Intel Xeon), summing to 5.7 min.", "Together these used 6.0 vCPU-hours.", "These runs were for 5 cuts of its faces together."]}}